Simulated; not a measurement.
{"formula": "RbLaTeBr2", "space_group": "Cmcm", "property": "band gap", "method": {"name": "HSE06, without phonons or spin–orbit coupling, but for the values that name the coupling", "program": "dft", "known_error": "In our tests on 150 semiconductors to which it gave 1 to 4 eV, HSE06 missed the measured gap by 0.3 eV on average, and was up to about 1 eV too narrow in ionic ones."}, "notes": ["The change that spin–orbit coupling makes to the gap is from HSE06 made self-consistent with it.", "In our tests on 16 gaps under 4 eV, HSE06 with the coupling was 0.2 eV narrower than measured on average, and it can be 1 eV narrower in an ionic crystal.", "Coordinates of k are in the reciprocal axes of the conventional cell."], "values": {"band_gap_eV": 1.78, "gap_type": "direct", "valence_top_at": "zone-boundary point k = (0, 1, 0)", "conduction_bottom_at": "zone-boundary point k = (0, 1, 0)", "least_direct_gap_eV": 1.78, "band_gap_with_spin_orbit_eV": 1.5, "least_direct_gap_with_spin_orbit_eV": 1.5}, "structure": {"cell": {"a": 4.614, "b": 18.727, "c": 9.12}, "sites": [["Rb", "4c", 0, 0.2909, 0.25], ["La", "4a", 0, 0, 0], ["Te", "4c", 0, 0.4978, 0.25], ["Br", "8f", 0, 0.1552, 0.0018]], "relaxed_in": "r²SCAN+rVV10", "starting_structure": "a calculated one from the Alexandria database"}, "ground_state": {"method": "r²SCAN+rVV10", "program": "dft", "energy_above_hull_meV_per_atom": 81, "band_gap_eV": 1.48, "band_gap_with_spin_orbit_eV": 1.28, "magnetic_order": "none"}, "run_times": {"this_property": ["HSE06 single point with band energies (10 atoms, 48 k-points, bands at 1 k-point): 17 s on 32 vCPUs (Intel Xeon).", "HSE06 single point with band energies (10 atoms, 10 k-points, bands at 1 k-point): 13 s on 16 vCPUs (Intel Xeon).", "HSE06+SOC single point with band energies (10 atoms, 10 k-points, bands at 1 k-point): 58 s on 16 vCPUs (Intel Xeon).", "Together these used 28 vCPU-minutes."]}}